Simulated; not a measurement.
{"formula": "Ba20PtRu11O48", "space_group": "Pm", "property": "band gap", "method": {"name": "HSE06, without phonons or spin–orbit coupling", "program": "dft", "known_error": "In our one test on a magnet of a 4d or 5d metal HSE06's gap was about 2 eV wider than the measured one, and in 44 magnetic insulators of 3d metals it missed by 0.7 eV on average."}, "notes": ["Whether the gap is direct is judged in the zone of the magnetic cell, which is twice as large as the crystal's primitive cell and folds its bands.", "Spin–orbit coupling, which is left out, may change this gap.", "The remaining notes are on the crystal's structure and ground state.", "The magnetic orders were compared without spin–orbit coupling, which is strong on Ru, and can change which is lowest.", "r²SCAN can choose the wrong magnetic order, or give one to a crystal that really has none."], "caution": "The crystal's structure or ground state is in some doubt; see the notes after the results.", "structure": {"cell": {"a": 10.907, "b": 5.917, "c": 19.783, "beta": 90.2}, "sites": [["Ba", "1a", 0, 0, 0], ["Ba", "1a", 0.016, 0, 0.3739], ["Ba", "1a", 0.153, 0, 0.5704], ["Ba", "1a", 0.1772, 0, 0.1674], ["Ba", "1a", 0.3127, 0, 0.7742], ["Ba", "1a", 0.5036, 0, 0.9857], ["Ba", "1a", 0.5175, 0, 0.6144], ["Ba", "1a", 0.6533, 0, 0.4185], ["Ba", "1a", 0.6741, 0, 0.8172], ["Ba", "1a", 0.8142, 0, 0.2115], ["Ba", "1b", 0.0876, 0.5, 0.7137], ["Ba", "1b", 0.2297, 0.5, 0.3167], ["Ba", "1b", 0.2448, 0.5, 0.9195], ["Ba", "1b", 0.3832, 0.5, 0.1109], ["Ba", "1b", 0.4006, 0.5, 0.4885], ["Ba", "1b", 0.5877, 0.5, 0.2708], ["Ba", "1b", 0.7275, 0.5, 0.6689], ["Ba", "1b", 0.7465, 0.5, 0.0656], ["Ba", "1b", 0.8832, 0.5, 0.8738], ["Ba", "1b", 0.8997, 0.5, 0.499], ["Pt", "1a", 0.4173, 0, 0.2979], ["Ru", "1a", 0.0058, 0, 0.8125], ["Ru", "1a", 0.3171, 0, 0.423], ["Ru", "1a", 0.5083, 0, 0.1694], ["Ru", "1a", 0.8208, 0, 0.5688], ["Ru", "1a", 0.915, 0, 0.6872], ["Ru", "1b", 0.0782, 0.5, 0.0693], ["Ru", "1b", 0.3947, 0.5, 0.6747], ["Ru", "1b", 0.4847, 0.5, 0.7993], ["Ru", "1b", 0.5794, 0.5, 0.9167], ["Ru", "1b", 0.8956, 0.5, 0.3128], ["Ru", "1b", 0.9851, 0.5, 0.1874], ["O", "1a", 0.089, 0, 0.7173], ["O", "1a", 0.2411, 0, 0.3271], ["O", "1a", 0.3933, 0, 0.0995], ["O", "1a", 0.42, 0, 0.4992], ["O", "1a", 0.5921, 0, 0.2645], ["O", "1a", 0.7387, 0, 0.6647], ["O", "1a", 0.894, 0, 0.8833], ["O", "1a", 0.9199, 0, 0.4906], ["O", "1b", 0.0098, 0.5, 0.3832], ["O", "1b", 0.1615, 0.5, 0.165], ["O", "1b", 0.3109, 0.5, 0.7695], ["O", "1b", 0.4807, 0.5, 0.9949], ["O", "1b", 0.5073, 0.5, 0.604], ["O", "1b", 0.6615, 0.5, 0.8212], ["O", "1b", 0.8114, 0.5, 0.2178], ["O", "1b", 0.9796, 0.5, 0.9905], ["O", "2c", 0.0085, 0.2721, 0.2594], ["O", "2c", 0.1053, 0.2327, 0.8451], ["O", "2c", 0.1829, 0.2686, 0.0388], ["O", "2c", 0.2142, 0.2311, 0.4531], ["O", "2c", 0.2954, 0.2676, 0.642], ["O", "2c", 0.395, 0.227, 0.2231], ["O", "2c", 0.4363, 0.2309, 0.3739], ["O", "2c", 0.4579, 0.2632, 0.8704], ["O", "2c", 0.5081, 0.2713, 0.7276], ["O", "2c", 0.6066, 0.2333, 0.137], ["O", "2c", 0.6852, 0.2688, 0.9467], ["O", "2c", 0.7162, 0.2315, 0.538], ["O", "2c", 0.7968, 0.2677, 0.3461], ["O", "2c", 0.8922, 0.2279, 0.7594], ["O", "2c", 0.9414, 0.237, 0.616], ["O", "2c", 0.9578, 0.2634, 0.1158]], "relaxed_in": "r²SCAN", "starting_structure": "a calculated one from the Materials Project"}, "values": {"band_gap_eV": 1.83, "gap_type": "indirect", "least_direct_gap_eV": 1.88, "band_gap_with_spin_orbit_eV": null}, "ground_state": {"method": "r²SCAN", "program": "dft", "energy_above_hull_meV_per_atom": 0, "band_gap_eV": 0.64, "band_gap_with_spin_orbit_eV": 0.63, "magnetic_order": "antiferromagnetic", "kind_of_order_is_decided_in_this_method": false}, "notes_on_the_results": {"notes": ["HSE06 with spin–orbit coupling isn't set up here for magnets. The change that the coupling makes in r²SCAN would leave a gap of 1.81 eV, but what it does to this partly filled shell there needn't hold in HSE06.", "The remaining notes are on the crystal's structure and ground state.", "The magnetic order is undecided, since the lowest states are too close to rank with confidence."]}, "run_times": {"this_property": ["HSE06 single point with band energies (160 atoms, 3 k-points, bands at 3 k-points, spin-polarised): 23 min on 32 vCPUs (Intel Xeon)."]}}